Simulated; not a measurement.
{"formula": "Ba3MgTa2O9", "space_group": "P-3m1", "property": "an insulator's gap by GW with its levels iterated, and r²SCAN's screening held", "method": {"name": "evGW₀, starting from the crystal as relaxed in r²SCAN", "program": "VASP 6.6.1; our DFT code", "as_run": ["evGW₀, by VASP on top of our DFT code's G₀W₀, on the structure that r²SCAN relaxed in our DFT code, without spin–orbit coupling or phonons. The levels in G are iterated, while the orbitals and the screening stay r²SCAN's."], "by_quantity": ["band gap, least direct gap: evGW₀"], "in_general": "The quasiparticle levels are put back into the Green's function until they reproduce themselves, while the orbitals and the screening stay r²SCAN's. That suits s and p semiconductors, and fails where r²SCAN's bands are poor. Spin–orbit coupling and phonons are left out. On nine simple solids it missed measured gaps, with phonons' effect removed, by 0.1 eV on average and 0.4 at worst. Our DFT code calculates the first step and VASP the further cycles. Our own scripts extrapolate the first step in plane waves and k-points, add the cycles' change, and interpolate onto denser bands."}, "notes": ["evGW₀, by VASP on top of our DFT code's G₀W₀, on the structure that r²SCAN relaxed in our DFT code, without spin–orbit coupling or phonons. The levels in G are iterated, while the orbitals and the screening stay r²SCAN's.", "Spin–orbit coupling on Ta can narrow the gap by tenths of an eV or more where its p or d states form a band edge, above all a degenerate one."], "values": {"band_gap_by_evGW₀_in_eV": 5.68, "least_direct_gap_by_evGW₀_in_eV": 5.92}, "structure": {"cell": {"a": 5.781, "c": 7.102}, "sites": [["Ba", "1a", 0, 0, 0], ["Ba", "2d", "1/3", "2/3", 0.3363], ["Mg", "1b", 0, 0, 0.5], ["Ta", "2d", "1/3", "2/3", 0.823], ["O", "3e", 0.5, 0, 0], ["O", "6i", 0.1719, 0.8281, 0.6752]], "relaxed_in": "r²SCAN", "starting_structure": "a measured one from the Crystallography Open Database"}, "notes_on_the_results": {"notes": ["Band gap by evGW₀: 5.68 eV, indirect, from A to Γ. The least direct gap is 5.92 eV, at Γ.", "Between the two edge states r²SCAN gives a gap of 3.89 eV, one step of GW from it gives 5.43 and evGW₀ gives 5.68.", "One step keeps only the share Z of the correction, 0.76 at the top and 0.82 at the bottom, and iterating the levels restores part of the rest.", "Convergence: the first step is our DFT code's, extrapolated in its k-mesh and basis, with a remainder that is fitted to higher cutoffs in small cells. What the cycles add to it is VASP's, on 18 k-points with the screening cut off at 100 eV. The numerical error is about ±0.10 eV, its largest part from the first step's extrapolations."], "on_the_method": {"caveats": ["The numerical error is about ±0.10 eV, its largest part from the first step's extrapolations."], "uncertainty_of_the_calculation": {"band gap": "0.1 eV"}}}, "run_times": {"this_calculation": ["Our DFT code, G₀W₀@r²SCAN quasiparticle energies with their ground state, 4 runs (15 atoms): from 56 s (2×2×2 k-mesh, 527 bands, 100 eV screening cutoff) to 9.3 min (2×2×2 k-mesh, 1,063 bands, 165 eV screening cutoff) on 4 vCPUs (AMD EPYC), summing to 15 min.", "Our DFT code, G₀W₀@r²SCAN quasiparticle energies with their ground state, 2 runs (15 atoms): 97 s (36 k-points, 527 bands, 100 eV screening cutoff) and 19 min (2×2×2 k-mesh, 2,031 bands, 260 eV screening cutoff) on 16 vCPUs.", "Our DFT code, r²SCAN single point with band energies (15 atoms, 4×4×4 k-mesh, bands at 7 k-points): 5 s on 4 vCPUs (AMD EPYC)."]}}